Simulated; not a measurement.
{"material": "Pt(111) on In₂O₃(0001) (corundum structure)", "family": "metal films on oxides and halides", "design": {"metal": "Pt(111)", "substrate": "rh-In2O3(0001)"}, "interface": "Pt(111) on In₂O₃(0001) (corundum structure)", "metal_structure": "fcc", "model": "A clean film on a clean face, at 0 K. It is strained to a common cell with at least six of its atoms to a layer, and never to a smaller one or a multiple of that, even where the two lattices match, so it usually meets the face at many different sites. The work of adhesion is the work to part them, or twice the metal's surface energy if that is less. The contact angle follows from it by the Young–Dupré equation.", "method": "r²SCAN+rVV10 with PAW at 450 eV, in the DFT code. The learned potential PET-MAD searched for the face's reconstruction and the film's placing, and DFT relaxed the lowest that it found, with the ceramic's lower half held and the film's outer layers rigid. There is no dipole correction. Each material's crystal and surface energy, and an insulator's band edges, were calculated once beforehand, and aren't among this design's timed runs.", "check_against_measurements": {"summary": "The work of adhesion was compared with published wetting, mostly read at second hand (Harding 1970, Ogino 1973, Li 1992, Gladkikh 2015, and others). Nearly all is of liquid drops, whose works were divided by 0.78, the median ratio of the liquids' measured tensions to the calculated surface energies. On 46 pairs, changes were 0.73 J/m² off, against 0.84 for predicting none, but changes of substrate alone were no better than predicting none, and Fe, Co and Ni on silica came out about 1 J/m² too low. So the least change is supported only for a change of metal. A single contact angle, fitted to all pairs, does better, at 0.60. Pairs that reacted in the laboratory were left out, though some are allowed here, such as Ti on MgO. The angle was not scored, and the height and the barrier are unchecked. Three pairs that were found later, on Y₂O₃ and BaTiO₃, were missed by 0.4 to 0.6 J/m², and leave those figures nearly as they are. Only 16 of the listed crystals were compared, so the rest are unchecked, as are films of Sb, Bi and compounds.", "properties": {"work of adhesion": {"bar": "missed, with an error in a change of 0.73 J/m² where at most 0.45 was allowed, and 73% of signs right where 80% were needed", "least_change_taken_as_resolved": "0.8 J/m²"}}, "failed": {"a work of adhesion's change between two substrates": "an error in a change of 0.68 J/m², against a bar of 0.45 and 0.60 for predicting no change"}}, "known_limit": "The work to part is the strained film's, while the metal's surface energy is the unstrained one. The contact angle, the cap on the work of adhesion and any interface energy therefore mix the two, and may be biased where the strain changes the film's area by over 5%, as it does in this cell. The size of that bias wasn't calculated.", "warnings": ["A barrier below about 1 eV may be no barrier at all, since r²SCAN's Fermi level stops near its own conduction edge, which lies up to 0.8 eV below HSE06's."], "work_of_adhesion_J_per_m2": 1.3, "work_to_part_J_per_m2": 1.3, "work_to_part_before_sides_relax_J_per_m2": 1.93, "work_to_part_by_PET_MAD_J_per_m2": 0.82, "given_back_as_sides_relax_J_per_m2": {"film": 0.21, "ceramic": 0.42}, "contact_angle_degrees": 112, "metal_surface_energy_J_per_m2": 2.1, "ceramic_surface_energy_mean_of_both_faces_J_per_m2": 1.58, "first_layer_above_highest_ceramic_atom_angstrom": 2.23, "first_layer_to_nearest_ceramic_atom": {"Pt–In": {"least_angstrom": 2.6, "mean_angstrom": 3.06, "film_atoms": 13, "film_atoms_near_the_least": 4, "near_means_within_angstrom": 0.35}, "Pt–O": {"least_angstrom": 2.15, "mean_angstrom": 3.09, "film_atoms": 13, "film_atoms_near_the_least": 3, "near_means_within_angstrom": 0.35}}, "in_the_top_angstrom_of_a_cell_of_the_bare_face": "1 In and 3 O", "area_angstrom2": 78.5, "film_principal_strains": [-0.0487, -0.0487], "angle_as_laid_between_film_shortest_in_plane_bond_and_face_shortest_repeat_degrees": 16.1, "k_mesh": [3, 3, 1], "electron_barrier_with_HSE06_edges_eV": 0.71, "ceramic_HSE06_gap_on_its_mesh_eV": 2.8, "barrier_range_over_the_middle_atoms_eV": 0.36, "barrier_definition": "The bulk's HSE06 conduction edge, lined up on the electrostatic potential at the slab's middle atoms, less the slab's r²SCAN+rVV10 Fermi level. The range is the span of those atoms' line-ups. That span is between single sites of a thin, relaxed slab, and isn't the mean's error. In 173 test designs the innermost atoms alone moved the mean by at most about 0.25 eV.", "bulk_HSE06_and_r2SCAN_edges_seconds_on_16_CPUs": 55, "structure_relaxed_by_PET_MAD": {"cell_angstrom": [[8.246, 4.761, 0.0], [-0.0, 9.522, 0.0], [0.0, 0.0, 28.594]], "elements": ["In", "In", "In", "O", "O", "O", "O", "O", "O", "O", "O", "O", "In", "In", "In", "In", "In", "In", "O", "O", "O", "O", "O", "O", "O", "O", "O", "In", "In", "In", "In", "In", "In", "O", "O", "O", "O", "O", "O", "O", "O", "O", "In", "In", "In", "In", "In", "In", "O", "O", "O", "O", "O", "O", "O", "O", "O", "In", "In", "In", "Pt", "Pt", "Pt", "Pt", "Pt", "Pt", "Pt", "Pt", "Pt", "Pt", "Pt", "Pt", "Pt", "Pt", "Pt", "Pt", "Pt", "Pt", "Pt", "Pt", "Pt", "Pt", "Pt", "Pt", "Pt", "Pt", "Pt", "Pt", "Pt", "Pt", "Pt", "Pt", "Pt", "Pt", "Pt", "Pt", "Pt", "Pt", "Pt", "Pt", "Pt", "Pt", "Pt", "Pt", "Pt", "Pt", "Pt", "Pt", "Pt", "Pt", "Pt", "Pt"], "positions_angstrom": [[2.747, 1.589, 5.5], [5.496, 6.35, 5.5], [8.244, 11.11, 5.5], [6.266, 11.215, 5.641], [0.769, 1.693, 5.641], [3.518, 6.454, 5.641], [6.395, 4.583, 5.643], [0.897, 4.583, 5.643], [3.646, 9.344, 5.643], [3.828, 3.248, 5.644], [6.577, 8.009, 5.644], [1.08, 8.009, 5.644], [8.245, 4.762, 6.588], [2.748, 4.762, 6.588], [5.497, 9.523, 6.588], [5.497, 3.174, 7.047], [-0.0, 3.174, 7.047], [2.749, 7.935, 7.047], [4.664, 10.962, 8.082], [7.412, 6.201, 8.082], [1.915, 6.201, 8.082], [1.918, 3.316, 8.079], [4.667, 8.077, 8.079], [7.415, 12.838, 8.079], [4.413, 4.764, 8.082], [7.161, 9.524, 8.082], [1.664, 9.524, 8.082], [2.749, 1.587, 8.978], [5.497, 6.348, 8.978], [-0.0, 6.348, 8.978], [-0.001, -0.001, 9.632], [2.747, 4.776, 9.636], [5.507, 9.516, 9.63], [3.595, 9.663, 10.538], [6.324, 4.947, 10.613], [0.821, 4.913, 10.491], [3.605, 3.058, 10.528], [6.314, 7.763, 10.591], [0.845, 7.792, 10.507], [1.067, 1.597, 10.536], [3.875, 6.339, 10.608], [6.592, 11.111, 10.496], [5.53, 12.688, 11.5], [0.004, 3.201, 11.532], [2.748, 7.937, 11.54], [2.746, 11.135, 12.008], [5.509, 6.37, 12.093], [0.023, 6.345, 11.998], [4.736, 4.796, 13.334], [7.446, 9.417, 12.894], [2.039, 9.414, 12.924], [4.589, 11.41, 12.92], [7.379, 6.502, 13.165], [1.882, 6.52, 12.91], [7.164, 12.635, 12.888], [1.645, 3.124, 12.903], [4.458, 7.923, 13.14], [0.11, 9.408, 13.463], [2.626, 4.744, 13.565], [5.533, 9.733, 13.476], [8.944, 18.189, 15.938], [7.06, 16.389, 15.257], [5.18, 14.483, 15.42], [11.495, 17.443, 15.948], [9.568, 15.648, 15.95], [8.313, 20.747, 15.963], [6.407, 18.896, 15.965], [4.466, 17.087, 15.25], [10.882, 20.05, 16.025], [7.675, 13.796, 15.967], [5.778, 21.47, 15.936], [12.095, 24.402, 15.933], [10.215, 22.584, 15.95], [10.154, 17.793, 18.415], [8.198, 15.983, 18.377], [6.315, 14.178, 18.267], [4.456, 12.303, 18.415], [10.794, 15.22, 18.407], [9.538, 20.372, 18.435], [7.61, 18.516, 18.426], [5.713, 16.679, 17.552], [12.105, 19.638, 18.406], [8.884, 22.945, 18.424], [6.983, 21.109, 18.415], [5.09, 19.224, 18.421], [11.478, 22.166, 18.372], [11.46, 17.578, 20.828], [9.557, 15.747, 20.828], [7.654, 13.916, 20.828], [5.751, 12.085, 20.828], [3.848, 10.254, 20.828], [10.826, 20.142, 20.828], [8.923, 18.311, 20.828], [7.02, 16.48, 20.828], [5.117, 14.649, 20.828], [10.191, 22.705, 20.828], [8.288, 20.874, 20.828], [6.386, 19.043, 20.828], [4.483, 17.212, 20.828], [8.5, 16.846, 23.094], [6.597, 15.015, 23.094], [4.694, 13.184, 23.094], [11.037, 16.113, 23.094], [9.134, 14.282, 23.094], [7.866, 19.409, 23.094], [5.963, 17.578, 23.094], [4.06, 15.747, 23.094], [10.403, 18.677, 23.094], [7.231, 12.451, 23.094], [5.328, 20.142, 23.094], [11.671, 23.072, 23.094], [9.768, 21.24, 23.094]]}, "structure_relaxed_by_DFT": {"cell_angstrom": [[8.246, 4.761, 0.0], [-0.0, 9.522, 0.0], [0.0, 0.0, 28.594]], "elements": ["In", "In", "In", "O", "O", "O", "O", "O", "O", "O", "O", "O", "In", "In", "In", "In", "In", "In", "O", "O", "O", "O", "O", "O", "O", "O", "O", "In", "In", "In", "In", "In", "In", "O", "O", "O", "O", "O", "O", "O", "O", "O", "In", "In", "In", "In", "In", "In", "O", "O", "O", "O", "O", "O", "O", "O", "O", "In", "In", "In", "Pt", "Pt", "Pt", "Pt", "Pt", "Pt", "Pt", "Pt", "Pt", "Pt", "Pt", "Pt", "Pt", "Pt", "Pt", "Pt", "Pt", "Pt", "Pt", "Pt", "Pt", "Pt", "Pt", "Pt", "Pt", "Pt", "Pt", "Pt", "Pt", "Pt", "Pt", "Pt", "Pt", "Pt", "Pt", "Pt", "Pt", "Pt", "Pt", "Pt", "Pt", "Pt", "Pt", "Pt", "Pt", "Pt", "Pt", "Pt", "Pt", "Pt", "Pt", "Pt"], "positions_angstrom": [[2.747, 1.589, 5.5], [5.496, 6.35, 5.5], [8.244, 11.11, 5.5], [6.266, 11.215, 5.641], [0.769, 1.693, 5.641], [3.518, 6.454, 5.641], [6.395, 4.583, 5.643], [0.897, 4.583, 5.643], [3.646, 9.344, 5.643], [3.828, 3.248, 5.644], [6.577, 8.009, 5.644], [1.08, 8.009, 5.644], [8.245, 4.762, 6.588], [2.748, 4.762, 6.588], [5.497, 9.523, 6.588], [5.497, 3.174, 7.047], [-0.0, 3.174, 7.047], [2.749, 7.935, 7.047], [4.664, 10.962, 8.082], [7.412, 6.201, 8.082], [1.915, 6.201, 8.082], [1.918, 3.316, 8.079], [4.667, 8.077, 8.079], [7.415, 12.838, 8.079], [4.413, 4.764, 8.082], [7.161, 9.524, 8.082], [1.664, 9.524, 8.082], [2.749, 1.587, 8.978], [5.497, 6.348, 8.978], [0.0, 6.348, 8.978], [-0.002, -0.009, 9.634], [2.744, 4.774, 9.639], [5.507, 9.519, 9.634], [3.59, 9.657, 10.528], [6.324, 4.944, 10.602], [0.811, 4.9, 10.463], [3.604, 3.056, 10.517], [6.308, 7.757, 10.569], [0.854, 7.783, 10.485], [1.062, 1.595, 10.516], [3.874, 6.337, 10.591], [6.583, 11.125, 10.478], [5.52, 12.696, 11.503], [-0.006, 3.192, 11.51], [2.75, 7.93, 11.534], [2.734, 11.122, 11.996], [5.498, 6.369, 12.082], [0.025, 6.338, 11.971], [4.748, 4.797, 13.322], [7.42, 9.414, 12.828], [1.994, 9.402, 12.884], [4.575, 11.4, 12.893], [7.364, 6.5, 13.136], [1.899, 6.477, 12.852], [7.169, 12.627, 12.85], [1.644, 3.131, 12.854], [4.463, 7.941, 13.104], [0.08, 9.402, 13.485], [2.64, 4.724, 13.574], [5.539, 9.744, 13.491], [8.918, 18.251, 15.914], [7.053, 16.438, 15.22], [5.144, 14.571, 15.456], [11.475, 17.493, 15.932], [9.542, 15.71, 15.962], [8.288, 20.808, 15.962], [6.375, 18.946, 15.974], [4.439, 17.142, 15.244], [10.848, 20.102, 16.006], [7.658, 13.871, 15.985], [5.76, 21.536, 15.938], [12.066, 24.459, 15.918], [10.193, 22.639, 15.937], [10.128, 17.746, 18.37], [8.159, 15.94, 18.376], [6.309, 14.113, 18.306], [4.433, 12.246, 18.379], [10.774, 15.172, 18.379], [9.529, 20.316, 18.406], [7.588, 18.473, 18.367], [5.716, 16.613, 17.504], [12.09, 19.573, 18.353], [8.886, 22.887, 18.399], [6.974, 21.054, 18.372], [5.076, 19.178, 18.388], [11.498, 22.103, 18.325], [11.465, 17.57, 20.78], [9.562, 15.739, 20.78], [7.659, 13.908, 20.78], [5.756, 12.076, 20.78], [3.853, 10.245, 20.78], [10.831, 20.133, 20.78], [8.928, 18.302, 20.78], [7.025, 16.471, 20.78], [5.122, 14.64, 20.78], [10.196, 22.697, 20.78], [8.293, 20.866, 20.78], [6.39, 19.034, 20.78], [4.488, 17.204, 20.78], [8.505, 16.837, 23.046], [6.602, 15.006, 23.046], [4.699, 13.175, 23.046], [11.042, 16.105, 23.046], [9.139, 14.274, 23.046], [7.87, 19.401, 23.046], [5.968, 17.57, 23.046], [4.065, 15.739, 23.046], [10.408, 18.668, 23.046], [7.236, 12.443, 23.046], [5.333, 20.133, 23.046], [11.676, 23.063, 23.046], [9.773, 21.232, 23.046]]}, "notes_on_the_results": {"warnings": ["The ceramic's top, from which the height is taken, is at its highest In, and 0.49 Å above the bare face's. Of the atoms in its outer 1 Å, 3 of 3 In have risen by 0.41 to 0.49 Å, 3 of 9 O have risen by 0.15 to 0.36 Å and 4 of 9 O have sunk by 0.11 to 0.14 Å. The rest have kept their heights within 0.1 Å."]}, "run_times": ["search of a film's placings with PET-MAD (112 atoms): 166 s on 16 vCPUs (AMD EPYC).", "r²SCAN+rVV10 relaxation of a slab, 5 runs (52 to 112 atoms): 59 to 404 s each on 16 vCPUs (AMD EPYC).", "r²SCAN+rVV10 levels of a slab (112 atoms): 76 s on 16 vCPUs (AMD EPYC)."]}